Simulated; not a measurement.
{"formula": "VS", "space_group": "P6_3/mmc", "property": "lattice thermal conductivity", "of": {"temperature_K": 600}, "method": {"name": "the phonons' Boltzmann equation with three-phonon, four-phonon and isotope scattering but none by spins, and wave-like tunnelling between branches, on forces from r²SCAN", "program": "The DFT code, phono3py 4.13 and FourPhonon 1.3, with our own scripts for the force constants", "known_error": "In our test of r²SCAN near 300 K on 44 crystals that are bonded in three dimensions, it lay typically 13% above single crystals' measured values and 50% above polycrystals', and one in ten was off by a factor of 2. None of those was a metal or a magnet, or held hydrogen."}, "notes": ["The conductivity is a mean over directions, for the perfect lattice as it is at 0 K, whether or not that survives to this temperature.", "The force constants were fitted to the forces in 32 randomly displaced supercells, with Born charges found by perturbation theory with PBEsol+U, on the crystal as relaxed in that.", "The strongest bonds set the cubic forces' share, which says little of a loosely held atom.", "The carriers' medians are weighted by the heat that each mode carries, and that of the free path needn't be the product of the other two. These medians follow whichever modes still carry the heat, so more scattering can raise them.", "Branches are counted from the lowest at each wavevector.", "The phonons' mesh has 3,971 wavevectors, and a listed mode's share of the heat is that of all its equivalent wavevectors together. The modes nearest Γ also stand for the longer waves that the mesh misses, so their shares, and those of the lowest frequencies, depend on the mesh.", "Tunnelling between branches is in the conductivity, and is left out of the shares of the heat and of the medians. Tunnelling isn't calculated again for any figure in grains, with one isotope or without four-phonon scattering.", "The grains' walls are taken to scatter every phonon.", "The heat capacity and the diffusivity too are the vibrations' alone.", "Wavevectors q are in the reciprocal axes of the conventional cell.", "The remaining notes are on the crystal's structure and ground state.", "A non-collinear magnetic order, of which none was calculated, may be lower.", "r²SCAN can choose the wrong magnetic order, or give one to a crystal that really has none."], "caution": "The crystal's structure or ground state is in some doubt; see the notes after the results.", "structure": {"cell": {"a": 3.518, "c": 5.848}, "sites": [["V", "2a", 0, 0, 0], ["S", "2c", "1/3", "2/3", 0.25]], "relaxed_in": "r²SCAN", "starting_structure": "a calculated one from the Materials Project"}, "values": {"conductivity_W_per_m_K": 10, "conductivity_by_axis_W_per_m_K": {"a": 9.6, "b": 9.6, "c": 12}, "isotopically_pure_conductivity_W_per_m_K": 10, "conductivity_in_100_nm_grains_W_per_m_K": 6.7, "lattice_thermal_diffusivity_mm2_per_s": 4.0, "isochoric_heat_capacity_MJ_per_m3_K": 2.56, "heat_carriers": {"median_free_path_nm": 29, "median_speed_km_per_s": 3.6, "median_lifetime_ps": 7.1, "percent_of_heat_capacity_that_carries_half_the_heat": 1.5}, "frequency_below_which_heat_is_carried_cm-1": {"50%": 87, "90%": 188}, "percent_of_heat_by_frequency_cm-1": {"0 to 25": 3, "25 to 50": 23, "50 to 75": 13, "75 to 100": 20, "100 to 125": 12, "125 to 150": 8, "150 to 175": 7, "175 to 200": 6, "200 to 225": 4, "over 225": 3}, "percent_of_heat_by_branch": {"1": 34, "2": 16, "3": 34, "4": 5, "5": 5, "6": 3, "7 to 12": 3}, "modes_that_carry_the_most_heat": [{"branch": 3, "at": "q = (1/19, 0, 0)", "equivalent_wavevectors": 6, "frequency_cm-1": 39, "speed_km_per_s": 6.7, "lifetime_ps": 110, "percent_of_heat": 9.0}, {"branch": 3, "at": "q = (0, 0, 1/11)", "equivalent_wavevectors": 2, "frequency_cm-1": 33, "speed_km_per_s": 6.4, "lifetime_ps": 150, "percent_of_heat": 3.7}, {"branch": 1, "at": "q = (1/19, 0, 1/11)", "equivalent_wavevectors": 12, "frequency_cm-1": 26, "speed_km_per_s": 3.3, "lifetime_ps": 110, "percent_of_heat": 3.6}, {"branch": 1, "at": "q = (1/19, 0, 0)", "equivalent_wavevectors": 6, "frequency_cm-1": 16, "speed_km_per_s": 2.7, "lifetime_ps": 180, "percent_of_heat": 2.5}, {"branch": 3, "at": "q = (1/19, 1/19, 0)", "equivalent_wavevectors": 6, "frequency_cm-1": 66, "speed_km_per_s": 6.2, "lifetime_ps": 39, "percent_of_heat": 2.0}, {"branch": 3, "at": "q = (2/19, 0, 0)", "equivalent_wavevectors": 6, "frequency_cm-1": 77, "speed_km_per_s": 6.2, "lifetime_ps": 37, "percent_of_heat": 1.8}, {"branch": 3, "at": "q = (2/19, 1/19, 0)", "equivalent_wavevectors": 12, "frequency_cm-1": 98, "speed_km_per_s": 5.5, "lifetime_ps": 21, "percent_of_heat": 1.4}, {"branch": 3, "at": "q = (0, 0, 2/11)", "equivalent_wavevectors": 2, "frequency_cm-1": 66, "speed_km_per_s": 6.2, "lifetime_ps": 73, "percent_of_heat": 1.2}], "heat_capacity_weighted_anharmonic_linewidth_percent_of_frequency": 2.0, "cubic_forces_at_classical_thermal_displacements_percent_of_harmonic": 23, "four_phonon_percent_of_heat_carrying_phonons_scattering": 13, "tunnelling_percent_of_conductivity": 2}, "ground_state": {"method": "r²SCAN", "program": "dft", "energy_above_hull_meV_per_atom": 0, "magnetic_order": "antiferromagnetic"}, "notes_on_the_results": {"notes": ["The forces are those of the antiferromagnetic state that was calculated, at 0 K. Its spins then have less symmetry than the crystal, so the fit averages the force constants over their domains, and misses the harmonic forces by 9.4%. Heat that the spins carry is left out, and so is their scattering of phonons. That scattering would lower the lattice's part, above all where the spins are disordered. In our test at 300 K, MnF₂, MnO and MnTe, and NiO and Fe₂O₃ with a U, came out at 0.7 to 1.4 times their measured conductivities, but Cr₂O₃ at 3.4 times.", "The conductivity would be 16% higher without four-phonon scattering, and 1% higher in the relaxation-time approximation.", "Our own correction for the longest sound waves, which phono3py's mesh samples poorly, gives 9% of the conductivity.", "A separate calculation of its harmonic spectrum, by frozen waves, found no imaginary mode at its own wavevectors.", "The remaining notes are on the crystal's structure and ground state.", "In its magnetic order, a distortion strains the crystal by up to 1.0% and shifts atoms by up to 0.09 Å, which is averaged out in the structure that is given.", "Without a U, the gap in r²SCAN of a compound with moments on an open d shell can be several times too narrow."]}, "run_times": {"this_property": ["Drawing of randomly displaced supercells: 1 s on 4 vCPUs (AMD EPYC).", "r²SCAN single point, 36 runs (spin-polarised): from 13 s (48 atoms, 2×2×2 k-mesh) to 97 s (80 atoms, 18 k-points) on 16 vCPUs, summing to 22 min.", "PBEsol+U single point, 2 runs (16 atoms, spin-polarised): 7 s (36 k-points) and 27 s (150 k-points) on 4 vCPUs (Intel Xeon 6975P-C).", "PBEsol+U relaxation (16 atoms, 36 k-points, spin-polarised, 5 steps): 11 s on 4 vCPUs (AMD EPYC 9R45).", "PBEsol+U single point with band energies, 3 runs (16 atoms, 150 k-points, spin-polarised): from 15 s (bands at 20 k-points) to 25 s (bands at 74 k-points) on 4 vCPUs, summing to 61 s.", "PBEsol+U DFPT permittivity and Born charges with their ground state (16 atoms, 72 k-points, 8×8×8 k-mesh for the field's response in a reduced basis, spin-polarised): 2.5 min on 16 vCPUs (AMD EPYC).", "phono3py and FourPhonon, phonon Boltzmann transport with three-phonon scattering and randomly sampled four-phonon processes, after a fit of force constants to given forces (4 atoms, 3,971 three-phonon q-points): 4.2 min on 16 vCPUs (AMD EPYC).", "Together these used 7.7 vCPU-hours."]}}